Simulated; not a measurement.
{"formula": "AuPCl4", "space_group": "P2_1/c", "property": "spin–orbit splittings at the band edges", "method": {"name": "r²SCAN with spin–orbit coupling", "program": "dft", "known_error": "In our tests on 11 semiconductors with no atom heavier than tellurium, r²SCAN's split-off energies were typically 5% under the measured ones (in Carrier and Wei, arXiv:cond-mat/0403409), while its gaps are usually too narrow, and its spin splittings have had only one test against measurement (Sakano et al., arXiv:1205.3005)."}, "notes": ["The bands, and so the gap, were made self-consistent with spin–orbit coupling, with no atom moved.", "The crystal has an inversion, which with time reversal keeps every level twofold, so no band's spins are split.", "Coordinates of k are in the reciprocal axes of the conventional cell.", "The remaining notes are on the crystal's structure and ground state.", "In a crystal of molecules, the gap in r²SCAN+rVV10 was typically 35 to 45% narrower than by G₀W₀ in our tests.", "With spin–orbit coupling a gap in r²SCAN+rVV10 is usually too narrow, so it needn't be nearer the real one than the gap without."], "structure": {"cell": {"a": 7.231, "b": 14.439, "c": 5.997, "beta": 96.12}, "sites": [["Au", "4e", 0.0437, 0.2355, 0.0247], ["P", "4e", 0.2606, 0.1281, 0.031], ["Cl", "4e", 0.1772, 0.65, 0.9797], ["Cl", "4e", 0.1976, 0.0139, 0.8467], ["Cl", "4e", 0.3457, 0.0765, 0.3363], ["Cl", "4e", 0.4966, 0.1718, 0.9159]], "relaxed_in": "r²SCAN+rVV10", "starting_structure": "a measured one from the Crystallography Open Database"}, "values": {"r²SCAN_gap_without_the_coupling_eV": 2.4, "r²SCAN_gap_with_the_coupling_eV": 2.27, "valence_top_at": "zone-boundary point k = (0.5, 0, 0)", "conduction_bottom_at": "Γ", "valence_spin_splitting_meV": 0, "valence_spin_splitting_coefficient_α_eV_Å": 0, "conduction_spin_splitting_meV": 0, "conduction_spin_splitting_coefficient_α_eV_Å": 0}, "ground_state": {"method": "r²SCAN+rVV10", "program": "dft", "energy_above_hull_meV_per_atom": 0, "magnetic_order": "none"}, "notes_on_the_results": {"notes": ["Without the coupling, neither edge is a threefold level that lies clear of the other bands, so no split-off energy is given."]}, "run_times": {"this_property": ["r²SCAN single point (24 atoms, 16 k-points): 35 s on 4 vCPUs (Intel Xeon).", "r²SCAN single point (24 atoms, 60 k-points): 26 s on 16 vCPUs (Intel Xeon).", "r²SCAN single point with band energies, 2 runs (24 atoms, 16 k-points): 8 s (bands at 20 k-points) and 12 s (bands at 57 k-points) on 16 vCPUs (AMD EPYC).", "r²SCAN+SOC single point with band energies (24 atoms, 16 k-points, with a search for the band edges over many further k-points): 32 s on 16 vCPUs (Intel Xeon).", "Together these used 23 vCPU-minutes."]}}